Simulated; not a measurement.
{"material": "amorphous Mg₀.₆Sc₀.₄O₁.₂ on 4H-SiC", "family": "amorphous insulators on GaN and silicon carbide", "design": {"channel": "4H-SiC", "host": "Mg", "guest": "Sc", "share": 0.4, "nitrogen": 0}, "what": "one cell of amorphous Mg₀.₆Sc₀.₄O₁.₂", "formula": "Mg33Sc22O66", "method": "Quenched from the melt with the learned potential PET-MAD, which also gave the vibrations, and relaxed with its cell in r²SCAN (our DFT code). The gap with vibrations is from one snapshot, so its difference from the gap at rest is noisy. A gap is at Γ. It passes over one filled level for every 20 anions, and up to as many empty ones that are spread over fewer than ten atoms. The optical permittivity is from r²SCAN in VASP.", "check_against_measurements": {"summary": "Barriers for holes were compared with 18 photoemission values from three groups, mostly of simple oxides on GaN. A change of insulator within one group's values was 0.63 eV off, against 1.03 eV for predicting no change, but among the metal oxides alone it was hardly better than predicting no change. Barriers for electrons failed the same check (1.6 eV off, no better than no change), and oxynitrides, the interface's own dipole and the other properties are unchecked.", "properties": {"barrier for holes": {"bar": "missed, with an error in a change of 0.63 eV, where 0.5 was allowed and predicting no change gives 1.03", "least_change_taken_as_resolved": "0.65 eV"}}, "failed": {"barrier for electrons": "an error in a change of 1.63 eV, against a bar of 0.50 and 1.60 for predicting no change"}}, "known_limit": "Against 12 measured cases on GaN and SiC, ten of this method's conduction edges were within about 0.8 eV, as often high as low. MgO's was about 3 eV too low, and that of an oxide of Al and Ti 1.5 eV too high. So a change in the barrier for electrons between insulators was no better than predicting none.", "caveats": ["By our own rule, a cell is partly crystallised if its cations' strongest Bragg peak is over half a perfect crystal's. Glassy ones have 0.15 to 0.4 of it, and some lie between.", "The hybrid's gaps of these glasses can miss those of real films by about 2 eV either way. Silica's is 9.9 eV against a measured 8.9 (Afanas'ev and Stesmans, 2000), and MgO's barriers on GaN are 2.3 eV for holes and 0.1 for electrons, against a measured 1.2 and 2.8 (Supardan and colleagues, 2019)."], "quench_ps": 13.8, "partly_crystallised": false, "density_g_cm3": 3.27, "optical_permittivity_zz": 3.423, "gap_ev": {"r2scan": 4.108, "hse06": 5.105, "dielectric_dependent_pbe0": 6.233, "dielectric_dependent_pbe0_with_vibrations": 5.781}, "cations": {"Mg": {"anions_around": 4.879, "median_bond_angstrom": 2.043}, "Sc": {"anions_around": 5.727, "median_bond_angstrom": 2.102}}, "largest_force_left_ev_angstrom": 0.293, "structure_from_learned_potential": {"lattice_angstrom": [[11.407, 0.0, 0.0], [0.0, 11.407, 0.0], [0.0, 0.0, 11.407]], "sites_fractional": [["Sc", 0.165, 0.8633, 0.9864], ["Mg", 0.8008, 0.2615, 0.6173], ["Sc", 0.3273, 0.6066, 0.5542], ["Mg", 0.0163, 0.639, 0.9852], ["Sc", 0.4147, 0.3367, 0.4941], ["O", 0.9264, 0.6039, 0.3966], ["O", 0.4821, 0.8544, 0.2004], ["O", 0.0742, 0.5901, 0.8406], ["Sc", 0.5761, 0.6713, 0.5122], ["Mg", 0.0835, 0.2568, 0.2423], ["O", 0.553, 0.4076, 0.0687], ["Mg", 0.8927, 0.065, 0.3733], ["O", 0.2559, 0.5614, 0.7064], ["O", 0.9055, 0.1592, 0.7289], ["Sc", 0.5076, 0.7915, 0.0302], ["Mg", 0.224, 0.7644, 0.3614], ["O", 0.3187, 0.0169, 0.7471], ["Mg", 0.1624, 0.3675, 0.977], ["O", 0.7634, 0.3955, 0.2708], ["Mg", 0.2073, 0.4271, 0.3461], ["O", 0.1779, 0.7031, 0.0381], ["O", 0.1373, 0.2892, 0.6501], ["O", 0.9451, 0.6509, 0.6277], ["Sc", 0.3826, 0.8376, 0.7827], ["O", 0.231, 0.258, 0.855], ["O", 0.9497, 0.8086, 0.9857], ["Sc", 0.5798, 0.2356, 0.0243], ["O", 0.3677, 0.1156, 0.2317], ["Sc", 0.1053, 0.6778, 0.7032], ["O", 0.8895, 0.0769, 0.9848], ["O", 0.2119, 0.7984, 0.8062], ["Sc", 0.9091, 0.0136, 0.6156], ["Mg", 0.5023, 0.6905, 0.2649], ["O", 0.1114, 0.0366, 0.8783], ["O", 0.8581, 0.6894, 0.1787], ["O", 0.0635, 0.4998, 0.082], ["O", 0.9121, 0.3503, 0.521], ["O", 0.6488, 0.7759, 0.3695], ["Mg", 0.7662, 0.6493, 0.3333], ["Sc", 0.2986, 0.1047, 0.9088], ["O", 0.6197, 0.6464, 0.0281], ["Sc", 0.5784, 0.6907, 0.7819], ["Sc", 0.6401, 0.998, 0.7977], ["Mg", 0.1582, 0.9459, 0.7334], ["Mg", 0.2665, 0.3821, 0.7162], ["Sc", 0.8307, 0.7757, 0.6889], ["Mg", 0.2521, 0.6198, 0.8755], ["Mg", 0.936, 0.948, 0.8719], ["Sc", 0.0734, 0.2141, 0.7838], ["O", 0.7761, 0.0794, 0.5137], ["O", 0.993, 0.3044, 0.9117], ["Sc", 0.6425, 0.4253, 0.4108], ["O", 0.6807, 0.8722, 0.0637], ["Mg", 0.2798, 0.0997, 0.3807], ["O", 0.417, 0.1899, 0.0022], ["O", 0.5608, 0.0609, 0.6658], ["Mg", 0.7468, 0.5064, 0.8451], ["Mg", 0.6064, 0.1266, 0.5169], ["O", 0.6637, 0.7784, 0.6235], ["O", 0.4156, 0.1535, 0.4818], ["O", 0.8304, 0.5445, 0.9948], ["O", 0.0963, 0.9556, 0.1198], ["Mg", 0.7022, 0.9034, 0.4865], ["Mg", 0.4668, 0.4511, 0.2157], ["O", 0.42, 0.3082, 0.673], ["Mg", 0.0672, 0.2439, 0.5075], ["Mg", 0.4073, 0.1341, 0.6535], ["O", 0.6694, 0.127, 0.9158], ["O", 0.7228, 0.5639, 0.4909], ["O", 0.0197, 0.0761, 0.5013], ["O", 0.6433, 0.142, 0.1642], ["Sc", 0.6987, 0.4922, 0.1206], ["O", 0.6096, 0.5551, 0.2725], ["Sc", 0.2549, 0.5606, 0.1237], ["O", 0.2824, 0.4478, 0.4935], ["Mg", 0.0491, 0.1012, 0.0385], ["Mg", 0.4503, 0.8886, 0.3802], ["O", 0.3038, 0.4017, 0.2036], ["Sc", 0.8248, 0.2249, 0.8828], ["Sc", 0.9563, 0.8575, 0.1785], ["O", 0.6432, 0.2982, 0.5415], ["O", 0.757, 0.6846, 0.8232], ["Mg", 0.9286, 0.411, 0.0259], ["O", 0.8663, 0.8586, 0.5175], ["Mg", 0.3337, 0.9593, 0.1772], ["Mg", 0.6556, 0.9067, 0.2437], ["O", 0.511, 0.3275, 0.3341], ["Mg", 0.7461, 0.0306, 0.0631], ["O", 0.0488, 0.7862, 0.3084], ["Mg", 0.8829, 0.5195, 0.5417], ["O", 0.4446, 0.7259, 0.6576], ["O", 0.4183, 0.694, 0.8964], ["O", 0.1703, 0.7192, 0.5278], ["O", 0.2875, 0.9254, 0.3466], ["Mg", 0.9033, 0.3595, 0.3553], ["O", 0.3266, 0.9349, 0.0005], ["O", 0.5451, 0.8641, 0.8578], ["Mg", 0.3176, 0.2446, 0.1391], ["O", 0.4184, 0.6155, 0.1371], ["O", 0.1828, 0.2411, 0.3782], ["O", 0.5843, 0.004, 0.3853], ["O", 0.1951, 0.6038, 0.2895], ["Sc", 0.0239, 0.5885, 0.2505], ["O", 0.5046, 0.5027, 0.5322], ["O", 0.9228, 0.2038, 0.2763], ["O", 0.2971, 0.4808, 0.9644], ["Mg", 0.7801, 0.2419, 0.1935], ["O", 0.5743, 0.5173, 0.8093], ["O", 0.7983, 0.9378, 0.7654], ["Mg", 0.471, 0.5334, 0.9676], ["O", 0.044, 0.4179, 0.296], ["Sc", 0.9964, 0.7488, 0.4728], ["O", 0.0058, 0.8765, 0.7106], ["Mg", 0.5182, 0.15, 0.2964], ["O", 0.749, 0.3494, 0.7667], ["Sc", 0.7774, 0.7265, 0.0087], ["Mg", 0.577, 0.3899, 0.6868], ["O", 0.4173, 0.7159, 0.4163], ["O", 0.8292, 0.9634, 0.2408], ["O", 0.1531, 0.2253, 0.0901], ["O", 0.7775, 0.3189, 0.0389]]}, "structure_after_r2scan": {"lattice_angstrom": [[11.595, -0.113, -0.11], [-0.113, 10.806, -0.136], [-0.11, -0.136, 11.541]], "sites_fractional": [["Sc", 0.1407, 0.8661, 0.0004], ["Mg", 0.7841, 0.2544, 0.6125], ["Sc", 0.344, 0.6428, 0.5877], ["Mg", 0.0265, 0.6123, 0.9921], ["Sc", 0.4397, 0.3348, 0.5052], ["O", 0.9372, 0.6238, 0.4138], ["O", 0.4983, 0.865, 0.1714], ["O", 0.0955, 0.5299, 0.8585], ["Sc", 0.5999, 0.6729, 0.5151], ["Mg", 0.1196, 0.3088, 0.2079], ["O", 0.5341, 0.3757, 0.0982], ["Mg", 0.8361, 0.1288, 0.3937], ["O", 0.2705, 0.5616, 0.7243], ["O", 0.907, 0.171, 0.7156], ["Sc", 0.548, 0.7739, 0.0344], ["Mg", 0.2243, 0.7868, 0.3844], ["O", 0.3023, 0.0175, 0.76], ["Mg", 0.1563, 0.382, 0.9532], ["O", 0.7383, 0.2341, 0.2935], ["Mg", 0.2143, 0.4395, 0.3764], ["O", 0.1785, 0.695, 0.0481], ["O", 0.0883, 0.3787, 0.609], ["O", 0.9477, 0.6345, 0.6494], ["Sc", 0.3734, 0.8597, 0.8405], ["O", 0.1964, 0.2717, 0.8059], ["O", 0.9589, 0.7793, 0.9436], ["Sc", 0.5693, 0.222, 0.9848], ["O", 0.3953, 0.1479, 0.2117], ["Sc", 0.1129, 0.6405, 0.7217], ["O", 0.8563, 0.0738, 0.9837], ["O", 0.2011, 0.7813, 0.8275], ["Sc", 0.9051, 0.0139, 0.6083], ["Mg", 0.4898, 0.7384, 0.2879], ["O", 0.0914, 0.0169, 0.8908], ["O", 0.9005, 0.7128, 0.1865], ["O", 0.0714, 0.4792, 0.1077], ["O", 0.8605, 0.3325, 0.4735], ["O", 0.6543, 0.7571, 0.3552], ["Mg", 0.7875, 0.6475, 0.3333], ["Sc", 0.2547, 0.1235, 0.9085], ["O", 0.64, 0.6216, 0.0579], ["Sc", 0.553, 0.6607, 0.7764], ["Sc", 0.6256, 0.9523, 0.7323], ["Mg", 0.1521, 0.9315, 0.7464], ["Mg", 0.2632, 0.3879, 0.6803], ["Sc", 0.8237, 0.7606, 0.7035], ["Mg", 0.2645, 0.615, 0.8973], ["Mg", 0.9321, 0.9465, 0.8795], ["Sc", 0.0369, 0.2972, 0.7496], ["O", 0.7495, 0.0785, 0.5376], ["O", 0.9786, 0.2962, 0.9139], ["Sc", 0.6909, 0.3834, 0.4076], ["O", 0.7111, 0.8574, 0.0661], ["Mg", 0.2956, 0.1241, 0.3492], ["O", 0.4056, 0.1986, 0.9578], ["O", 0.5161, 0.0053, 0.6132], ["Mg", 0.7492, 0.4976, 0.8591], ["Mg", 0.5881, 0.1212, 0.5078], ["O", 0.6521, 0.7776, 0.6497], ["O", 0.4036, 0.151, 0.4829], ["O", 0.8495, 0.5303, 0.0036], ["O", 0.0553, 0.9657, 0.1218], ["Mg", 0.7234, 0.9141, 0.4306], ["Mg", 0.4528, 0.4442, 0.2356], ["O", 0.4175, 0.3023, 0.6766], ["Mg", 0.0519, 0.2709, 0.4686], ["Mg", 0.3939, 0.122, 0.6586], ["O", 0.6502, 0.1258, 0.8494], ["O", 0.7252, 0.5516, 0.4823], ["O", 0.9799, 0.1045, 0.4834], ["O", 0.6303, 0.0994, 0.1053], ["Sc", 0.6982, 0.4614, 0.1048], ["O", 0.7723, 0.4789, 0.2591], ["Sc", 0.2602, 0.5678, 0.145], ["O", 0.3197, 0.4625, 0.5067], ["Mg", 0.0249, 0.1263, 0.0374], ["Mg", 0.4426, 0.9407, 0.4506], ["O", 0.2894, 0.3987, 0.2218], ["Sc", 0.8137, 0.2155, 0.8642], ["Sc", 0.9567, 0.8889, 0.2363], ["O", 0.6211, 0.2974, 0.5532], ["O", 0.7382, 0.675, 0.8344], ["Mg", 0.9305, 0.382, 0.0494], ["O", 0.8449, 0.8435, 0.5282], ["Mg", 0.3672, 0.9742, 0.1659], ["Mg", 0.6529, 0.9427, 0.2121], ["O", 0.5283, 0.3538, 0.3508], ["Mg", 0.6947, 0.9947, 0.9652], ["O", 0.0595, 0.8197, 0.3547], ["Mg", 0.8966, 0.508, 0.5323], ["O", 0.4231, 0.7653, 0.704], ["O", 0.4313, 0.6845, 0.9222], ["O", 0.1815, 0.7233, 0.5554], ["O", 0.3117, 0.9358, 0.3356], ["Mg", 0.8917, 0.3532, 0.2959], ["O", 0.301, 0.9495, 0.0013], ["O", 0.5565, 0.8871, 0.8805], ["Mg", 0.339, 0.2719, 0.1022], ["O", 0.4322, 0.6094, 0.1802], ["O", 0.1796, 0.2448, 0.3647], ["O", 0.5833, 0.0165, 0.3649], ["O", 0.2011, 0.6202, 0.3065], ["Sc", 0.0318, 0.6021, 0.273], ["O", 0.5232, 0.5529, 0.6257], ["O", 0.9498, 0.2477, 0.1659], ["O", 0.306, 0.4693, 0.9934], ["Mg", 0.7935, 0.166, 0.1348], ["O", 0.5745, 0.4812, 0.8558], ["O", 0.7992, 0.9342, 0.7713], ["Mg", 0.473, 0.5134, 0.99], ["O", 0.0424, 0.4233, 0.3356], ["Sc", 0.0049, 0.7666, 0.5125], ["O", 0.0114, 0.8813, 0.6747], ["Mg", 0.559, 0.1754, 0.2584], ["O", 0.7585, 0.3578, 0.7523], ["Sc", 0.8076, 0.7151, 0.0183], ["Mg", 0.5746, 0.3867, 0.7081], ["O", 0.4369, 0.7421, 0.4514], ["O", 0.8132, 0.9796, 0.2887], ["O", 0.1767, 0.225, 0.0519], ["O", 0.7503, 0.3065, 0.0148]]}, "run_times": ["r²SCAN and HSE06 on the channel's crystal in our DFT code (8 atoms): 8 s on 16 vCPUs (Intel Xeon).", "melt, quench and vibrations of the glass with PET-MAD, 6 runs (121 atoms): 1,260 to 1,463 s each on 4 vCPUs (Intel Xeon).", "r²SCAN relaxation of the glass in our DFT code, 6 runs (121 atoms): 121 to 938 s each on 16 vCPUs (AMD EPYC).", "levels of the glass in our DFT code, once with HSE06 and twice with dielectric-dependent PBE0, 6 runs (121 atoms): 305 to 726 s each on 16 vCPUs (AMD EPYC, Intel Xeon).", "melt and quench of the insulator on the channel with PET-MAD, 10 runs (290 atoms): 762 to 1,792 s each on 16 vCPUs (AMD EPYC, Intel Xeon).", "r²SCAN relaxation of the stack in our DFT code, 10 runs (386 atoms): 202 to 842 s each on 16 vCPUs (AMD EPYC, Intel Xeon)."]}